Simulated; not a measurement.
{"series": "Hf0.5Zr0.5O2 with n Ge on cation sites, in a cell of 32 formula units, as a (111) film at +2% strain", "what_changes": "the number n", "about": "These values are gathered from the members' own records, and the series may have further members that aren't given here. A pair of members is compared in the methods that have both. The methods disagree on it if two put it in opposite orders, each by more than any stated margin, and it's otherwise too close to tell if one is within that margin. Signs are counted likewise. A percentage is null where the mean size is within the margin. Agreement between methods doesn't show that they're right.", "quantities": [{"quantity": "the monoclinic (P2₁/c) phase's energy over that of the polar phase in the film's named orientation, in meV per formula unit"}, {"quantity": "the best-oriented polar phase's energy over that of the polar phase in the film's named orientation, in meV per formula unit"}, {"quantity": "the polar phase's gap, in eV", "methods_and_checks": ["DFT, from structures that the learned potential PET-MAD proposed. Each semilocal functional has its own relaxations, and any other method is a single point on those of r²SCAN+rVV10. A film is a bulk cell, strained from its own composition's stress-free polar phase. The gap counts a defect's level. The nearest checks against measurements follow. The HSE06 gap, against a film of Hf0.5Zr0.5O2: 6% too high on 1 value (mark 10%). This met our marks."], "agreement": {"margin": 0.03, "all methods": {"on_each_pair's_order": {"agree": 1, "disagree": 0}}}}, {"quantity": "the barrier to uniform reversal by the tetragonal structure, in meV per formula unit"}, {"quantity": "the barrier to uniform reversal across the cation planes, in meV per formula unit"}, {"quantity": "the barrier on the lowest free path found, in meV per formula unit"}, {"quantity": "the polarisation that reverses by the tetragonal structure, in μC/cm²", "methods_and_checks": ["DFT, from structures that the learned potential PET-MAD proposed. Each semilocal functional has its own relaxations, and any other method is a single point on those of r²SCAN+rVV10. A film is a bulk cell, strained from its own composition's stress-free polar phase. The nearest checks against measurements follow, for r²SCAN+rVV10. The polarisation by the tetragonal route, against spontaneous ones inferred from Y-doped HfO2 films: 12% off on 3 values (mark 20%). This met our marks. That polarisation, against √3 times the remanent one of (111) HfO2 films with Ce, Y or Zr: 2.1 times as large on 5 values (mark 20%); the changes are 46% off; 2 of 2 go the right way. This missed our marks. A remanent value counts only the part of a film that is polar and switches."], "agreement": {"margin": 0.3, "all methods": {"on_each_pair's_order": {"agree": 1, "disagree": 0}}}}, {"quantity": "the polarisation that reverses across the cation planes, in μC/cm²", "methods_and_checks": ["DFT, from structures that the learned potential PET-MAD proposed. Each semilocal functional has its own relaxations, and any other method is a single point on those of r²SCAN+rVV10. A film is a bulk cell, strained from its own composition's stress-free polar phase. The nearest checks against measurements follow, for r²SCAN+rVV10. The polarisation by the tetragonal route, against spontaneous ones inferred from Y-doped HfO2 films: 12% off on 3 values (mark 20%). This met our marks. That polarisation, against √3 times the remanent one of (111) HfO2 films with Ce, Y or Zr: 2.1 times as large on 5 values (mark 20%); the changes are 46% off; 2 of 2 go the right way. This missed our marks. A remanent value counts only the part of a film that is polar and switches."], "agreement": {"margin": 0.3, "all methods": {"on_each_pair's_order": {"agree": 1, "disagree": 0}}}}]}